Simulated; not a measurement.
{"formula": "MgNiCu2", "space_group": "P4/mmm", "property": "orbital make-up of the electronic states", "method": {"name": "r²SCAN, with Löwdin's projections of the states", "program": "our DFT code", "known_error": "In our tests on 61 crystals, our DFT code and VASP agreed within 0.05 eV on a centre and 1 point on a share nine times in ten, but another choice of orbitals often changes a share by 10 to 60% of itself, and typically moves a centre by 0.1 eV, or by 0.3 for an early metal's d and 0.7 for a metal's p."}, "notes": ["Our DFT code projects the states on free atoms' orbitals, made orthogonal by Löwdin's method, and our own script averages over energy, so counts and shares are approximate.", "A shell's centre is the mean energy of the middle 80% of its filled states, over all its element's atoms, and its marks are the means around their 10% and 90% points. Its count includes its share of the bonds, so a formally empty shell has one too.", "Energies are from the Fermi level, and states are counted down to −12 eV. A shell may have gaps between its marks, so its centre is a mean and needn't be a level. Weight in a distant band can pull a mark far out, and the centre too.", "Densities of states are of both spins, and are converged to about 5%, except beside narrow peaks and in dips. Those at the Fermi level are averaged over about 0.1 eV, so beside a steep edge they take in its tail."], "caution": "Some of these results are doubtful; see the notes after them.", "values": {"filled_shells": {"Ni 3d": {"electrons_per_atom": 9.1, "centre_eV": -1.53, "lower_mark_eV": -3.3, "upper_mark_eV": -0.8}, "Cu 3d": {"electrons_per_atom": 9.8, "centre_eV": -3.22, "lower_mark_eV": -4.3, "upper_mark_eV": -2.0}}, "states_at_the_fermi_level_per_eV_per_atom": 0.23, "mean_states_per_eV_per_atom_in_ranges_from_the_fermi_level": {"−1.5 to 0 eV": 1.3, "−0.3 to 0 eV": 0.24, "0 to 0.3 eV": 0.24, "0 to 1.5 eV": 0.32}, "shares_at_the_fermi_level_percent": {"Ni 3d": 30, "Cu 3d": 12, "the rest": 59}, "states_at_the_fermi_level_per_eV_per_atom_of_its_element": {"Ni 3d": 0.27, "Cu 3d": 0.053}}, "structure": {"cell": {"a": 3.644, "c": 3.719}, "sites": [["Mg", "1a", 0, 0, 0], ["Ni", "1c", 0.5, 0.5, 0], ["Cu", "2e", 0, 0.5, 0.5]], "relaxed_in": "r²SCAN", "starting_structure": "a calculated one from the Alexandria database"}, "ground_state": {"method": "r²SCAN", "program": "our DFT code", "energy_above_hull_meV_per_atom": 53, "magnetic_order": "none"}, "notes_on_the_results": {"notes": ["Within 1.5 eV of the Fermi level the density of states, per eV and atom and averaged over about 0.1 eV, is highest (3.63) at −1.45 eV. It stays above half of that from −1.63 to −1.07 eV, which reaches beyond those 1.5 eV. Within 1.5 eV of the Fermi level it is lowest (0.23) at +0.05 eV.", "The rest of the states lies in shells that aren't named, such as most elements' outer s, or in no orbital, as between the atoms. At the Fermi level it is so large that the named shells are a poor description. Most metals' empty p shells aren't projected on, so their neighbours' counts and shares take in part of that weight."]}, "run_times": {"this_property": ["Our DFT code, r²SCAN single point with density of states (4 atoms, 10×10×10 k-mesh, 18×18×18 k-mesh for the density of states): 24 s on 4 vCPUs (AMD EPYC)."]}}